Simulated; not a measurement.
{"formula": "BaSr12Ca6", "space_group": "R-3", "property": "electric field gradients and quadrupole couplings", "method": {"name": "r²SCAN", "program": "dft", "known_error": "In our tests on 74 crystals, none a known magnet or with a U, 83 quadrupole couplings lay typically 10% from the measured ones, but small ones can be far off, and in four salts with nearly degenerate d orbitals Fe's Mössbauer splittings were mostly 1.6 to 3 times too large."}, "notes": ["The gradients are those of the magnetic state, whose order, uneven filling of the orbitals or slight distortion can give a site a gradient or an asymmetry that the structure's symmetry forbids."], "caution": "Some of these results are doubtful; see the notes after them.", "structure": {"cell": {"a": 18.34, "c": 10.312}, "sites": [["Ba", "3a", 0, 0, 0], ["Sr", "18f", 0.0159, 0.1431, 0.6611], ["Sr", "18f", 0.0649, 0.5617, 0.6719], ["Ca", "18f", 0.0356, 0.2821, 0.3256]], "relaxed_in": "r²SCAN", "starting_structure": "a calculated one from the Alexandria database"}, "values": {"sites": null}, "ground_state": {"method": "r²SCAN", "program": "dft", "energy_above_hull_meV_per_atom": 31, "magnetic_order": "ferromagnetic", "kind_of_order_is_decided_in_this_method": false}, "notes_on_the_results": {"notes": ["The gradients are for atoms at rest. Vzz is the tensor's principal value of largest size, in 10²¹ V/m², and η its asymmetry. C_Q is the size of eQVzz/h, for ¹³⁷Ba, which has spin 3/2 and Q = +236 mb (Stone, IAEA, INDC(NDS)-0833, 2021). A site's number counts its element's sites in the structure's order. None is given as a value, since a gradient at Ba didn't settle.", "The gradient at Ba didn't settle, since its Vzz of about +0.53 changes by 0.77 on a coarser mesh of k-points.", "Vzz at other sites: Sr1 −0.90, Sr2 +1.09 (with η = 0.98, so of unsure sign), Ca −0.44. Vzz at Sr and Ca is unsure, since it changes much with the k-points.", "At another element's site that isn't called unsure, a coarser mesh of k-points may change the gradient by up to a quarter, or by 0.04 × 10²¹ V/m² where it is small.", "The remaining notes are on the crystal's structure and ground state.", "The magnetic order is undecided, since a rougher run with opposed spins, which are slight within the atomic spheres, ended near or below parallel spins and wasn't followed up. DFT often gives a metal weak moments that the real one lacks, so this one's may not be real."]}, "run_times": {"this_property": ["r²SCAN single point with electric field gradients (19 atoms, 224 k-points, spin-polarised): 27 min on 32 vCPUs (AMD EPYC).", "r²SCAN single point with electric field gradients (19 atoms, 112 k-points, spin-polarised): 9.3 min on 16 vCPUs (AMD EPYC).", "Together these used 17 vCPU-hours."]}}